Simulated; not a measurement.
{"material": "Bi on AlGaSb₂(110)", "family": "semiconductors under one contact", "design": {"semiconductor": "AlGaSb2", "face": "(110)", "contact": "Bi"}, "name": "Bi on AlGaSb₂(110)", "semiconductor": "AlGaSb2", "semiconductor_face": "(110)", "contact": "Bi", "contact_structure": "arsenic type", "contact_space_group": "R-3m", "spin": "none, so any magnetic order is left out", "terminating_element": null, "segregated_element": null, "method": "Periodic cells of alternating semiconductor and contact, each with two interfaces and its own orientation of the contact, which takes the strain. The learned potential PET-MAD chose each cell's endings and arrangement. Our DFT code then relaxed all but the semiconductor's middle in r²SCAN (with that build's own PAW datasets, at 480 eV). That build's own runs of the bulk crystals set its energies and levels against tables of the crystals' lattices, energies of formation and HSE06 band edges. Those tables and the comparison with measurements were made beforehand, with older builds of our DFT code. A barrier joins r²SCAN's Fermi level to the bulk's HSE06 band edges through the electrostatic potential in that middle, with spin–orbit coupling in the valence edge. It and the interface energy are means of the cell's two interfaces. The interface energy is against the bulk semiconductor and the strained contact, whose strain energy is the learned potential's, at the chemical potentials given, which are in the middle of any range that is left free, and against the pure element for any added atoms. That with no reservoir has each cell at the potentials that favour it least, of those that the two crystals allow with the difference between the two mixed elements held as given. A relaxation has settled once its forces are under 0.12 eV/Å and the next step promises under 0.03 eV, or once they are under 0.35 eV/Å and two steps have gained under 0.03 eV.", "check_against_measurements": {"summary": "The calculated electron barriers were compared with 84 published values, for cleanly laid metals and a few silicides on 16 semiconductors, and their difference between two semiconductors under one contact was 0.42 eV off (root mean square), or 0.38 eV without two partly finished cases. Diamond, SiC, GaN and ZnO were then set aside, as their barriers had been 0.6 to 1.2 eV off in separate checks of changing the contact, and on the other eleven it was 0.30 eV off, against 0.58 eV for predicting none, with barriers that were 0.16 eV too low on average, and nearly 0.4 eV on ZnS, ZnTe and CdTe. The difference between two contacts on one III–V crystal was worse than predicting none, and so was that between two nitrides or other such compounds on Si or Ge. On Ge, counting a later comparison, six of the seven contacts that were calculated under 0.35 eV measure 0.49 to 0.60. The ordered alloys, InAs, GaSb, AlSb, AlP, BP, BAs, BeTe, CdSe, the polar faces of CdS, compound contacts on any of these but Si and Ge, hole barriers, interface energies and the effect of changing the face are unchecked.", "properties": {"electron barrier": {"bar": "missed, with an error in a change of 0.42 eV, against a bar of 0.40 and 1.50 for predicting no change, once two partly finished cases are counted", "least_change_taken_as_resolved": "0.45 eV"}}, "failed": {"a barrier's change between two contacts on one III–V crystal": "an error in a change of 0.22 eV, against a bar of 0.40 and 0.17 for predicting no change", "a barrier's change between two nitrides or other such compounds on Si or Ge": "an error in a change of 0.36 eV, against a bar of 0.40 and 0.26 for predicting no change"}}, "notes": ["every interface is clean and at 0 K; the search lets the outer 3 to 4 Å of each crystal mix, which for a reactive metal can take up most or all of the contact, as that may be only 11 Å thick", "the search is short and can miss the lowest arrangement, and the barriers have no image lowering or band bending", "the k-mesh is shifted to leave out the zone's centre, so states at a band's very edge aren't sampled; a negative barrier means that the Fermi level lies in the band, and its size is rough", "VASP supplied the band edges' small steps from the k-mesh to the true extrema, and the spin–orbit shift", "the two mixed elements' chemical potentials differ as the energies of formation of AlSb and GaSb do, or as nearly as the contact allows", "AlGaSb₂ is an ordered crystal, which stands for the alloy with equal parts", "a parent compound's calculated gap is 0.2 to 0.4 eV too narrow, so this crystal's is probably narrower than the real alloy's"], "caution": "Some of these results are doubtful; see the notes after them.", "electron_barrier_eV": 0.58, "hole_barrier_eV": 0.27, "hse06_band_gap_eV": 0.85, "interface_energy_J_per_m2": 0.62, "interface_energy_with_no_reservoir_J_per_m2": 0.63, "values_are": "means over the cells", "cells_without_a_result": 0, "barrier_standard_error_eV": 0.08, "barrier_standard_error_is": "from the 0.14 eV by which such a contact's cells usually scatter", "chemical_potentials_against_the_elements_eV": {"Al": -0.3, "Ga": -0.23, "Sb": -0.23, "Bi": 0.0}, "cells": [{"contact_face": "(11-23)", "contact_strains_percent": [3.4, -6.6], "area_angstrom2": 107.2, "formula": "Al24Bi41Ga28Sb52", "electron_barrier_eV": 0.52, "hole_barrier_eV": 0.33, "interface_energy_J_per_m2": 0.57, "k_mesh": [4, 2, 1], "largest_force_eV_per_angstrom": 0.092, "relaxation_settled": true, "thickest_mixed_layer_angstrom": 0.0, "contact_atoms": 41, "contact_atoms_over_3.6_angstrom_from_the_semiconductors": 30, "structure_from_the_learned_potential": {"lattice_angstrom": [[4.358, 6.152, 0.0], [-13.075, 6.152, 0.0], [-0.982, -0.839, 42.822]], "species": ["Bi", "Bi", "Bi", "Bi", "Bi", "Bi", "Bi", "Bi", "Bi", "Bi", "Bi", "Bi", "Sb", "Sb", "Sb", "Ga", "Sb", "Ga", "Ga", "Ga", "Al", "Al", "Sb", "Al", "Sb", "Sb", "Al", "Sb", "Sb", "Ga", "Sb", "Sb", "Ga", "Sb", "Ga", "Ga", "Sb", "Al", "Sb", "Al", "Sb", "Al", "Sb", "Al", "Ga", "Sb", "Ga", "Sb", "Ga", "Sb", "Ga", "Sb", "Sb", "Al", "Sb", "Al", "Sb", "Al", "Sb", "Al", "Ga", "Sb", "Ga", "Sb", "Ga", "Sb", "Ga", "Sb", "Sb", "Al", "Sb", "Al", "Sb", "Al", "Sb", "Al", "Ga", "Sb", "Ga", "Sb", "Ga", "Sb", "Ga", "Sb", "Sb", "Al", "Sb", "Sb", "Al", "Al", "Al", "Sb", "Ga", "Sb", "Ga", "Ga", "Sb", "Sb", "Sb", "Ga", "Sb", "Sb", "Al", "Al", "Sb", "Al", "Al", "Sb", "Ga", "Ga", "Ga", "Sb", "Sb", "Ga", "Sb", "Sb", "Bi", "Bi", "Bi", "Bi", "Bi", "Bi", "Bi", "Bi", "Bi", "Bi", "Bi", "Bi", "Bi", "Bi", "Bi", "Bi", "Bi", "Bi", "Bi", "Bi", "Bi", "Bi", "Bi", "Bi", "Bi", "Bi", "Bi", "Bi", "Bi"], "cartesian_positions_angstrom": [[-1.482, 2.32, -16.889], [-4.359, 6.259, -16.972], [-7.34, 10.568, -16.722], [-11.716, 7.928, -16.0], [-1.503, 5.607, -16.249], [-4.564, 9.656, -15.936], [-1.184, 8.5, -14.909], [-8.319, 6.192, -14.697], [1.642, 4.644, -15.028], [-2.661, 3.066, -14.154], [-5.474, 5.382, -14.278], [-8.669, 10.059, -13.98], [-10.954, 7.88, -12.198], [-2.161, 7.674, -12.109], [-6.544, 8.131, -12.028], [-8.458, 12.122, -12.083], [-2.076, 1.263, -11.931], [-4.536, 6.439, -11.849], [-8.694, 6.536, -11.874], [-0.032, 6.287, -11.496], [-10.851, 9.126, -9.857], [-2.185, 9.279, -9.9], [-4.346, 4.638, -9.878], [-2.222, 3.003, -9.857], [-8.684, 4.722, -9.886], [-8.741, 10.784, -9.764], [-6.514, 9.347, -9.717], [-0.004, 4.463, -9.672], [-2.19, 7.731, -7.686], [-4.342, 6.142, -7.643], [-10.878, 7.676, -7.623], [-2.211, 1.539, -7.628], [-8.675, 6.158, -7.639], [-6.498, 7.706, -7.622], [4.347, 6.174, -7.612], [-0.036, 6.168, -7.597], [-8.716, 4.62, -5.448], [-6.537, 9.228, -5.448], [-4.358, 4.62, -5.448], [-6.537, 3.076, -5.448], [-8.716, 10.772, -5.448], [2.179, 3.076, -5.448], [-0.0, 4.62, -5.448], [-2.179, 3.076, -5.448], [-8.716, 6.152, -3.269], [-6.537, 7.684, -3.269], [-4.358, 6.152, -3.269], [-2.179, 7.684, -3.269], [4.358, 6.152, -3.269], [-10.896, 7.684, -3.269], [-0.0, 6.152, -3.269], [-2.179, 1.532, -3.269], [-8.716, 4.62, -1.09], [-6.537, 9.228, -1.09], [-4.358, 4.62, -1.09], [-6.537, 3.076, -1.09], [-8.716, 10.772, -1.09], [2.179, 3.076, -1.09], [-0.0, 4.62, -1.09], [-2.179, 3.076, -1.09], [-8.716, 6.152, 1.09], [-6.537, 7.684, 1.09], [-4.358, 6.152, 1.09], [-2.179, 7.684, 1.09], [4.358, 6.152, 1.09], [-10.896, 7.684, 1.09], [-0.0, 6.152, 1.09], [-2.179, 1.532, 1.09], [-8.716, 4.62, 3.269], [-6.537, 9.228, 3.269], [-4.358, 4.62, 3.269], [-6.537, 3.076, 3.269], [-8.716, 10.772, 3.269], [2.179, 3.076, 3.269], [-0.0, 4.62, 3.269], [-2.179, 3.076, 3.269], [-8.716, 6.152, 5.448], [-6.537, 7.684, 5.448], [-4.358, 6.152, 5.448], [-2.179, 7.684, 5.448], [4.358, 6.152, 5.448], [-10.896, 7.684, 5.448], [-0.0, 6.152, 5.448], [-2.179, 1.532, 5.448], [-8.732, 4.606, 7.627], [-6.556, 9.217, 7.633], [-4.355, 4.611, 7.605], [-0.0, 4.606, 7.614], [-10.9, 9.212, 7.648], [-2.182, 9.237, 7.613], [-2.172, 3.066, 7.618], [-8.719, 10.761, 7.643], [-8.762, 6.147, 9.802], [-6.584, 7.698, 9.832], [-4.381, 6.209, 9.728], [0.009, 6.139, 9.788], [-2.174, 7.697, 9.789], [-2.148, 1.485, 9.764], [-10.909, 7.704, 9.865], [-8.684, 12.241, 9.876], [-8.786, 4.597, 11.996], [-4.346, 4.62, 11.834], [-6.568, 9.113, 12.108], [-2.199, 9.316, 11.912], [0.01, 4.609, 11.958], [-2.181, 3.078, 11.877], [-10.889, 9.195, 12.107], [-8.714, 10.765, 12.132], [-8.956, 6.097, 14.206], [-4.136, 6.014, 14.065], [-0.035, 0.192, 14.227], [-2.146, 7.771, 14.06], [-6.483, 7.419, 14.268], [-0.003, 6.182, 14.114], [-2.274, 1.677, 14.119], [-10.922, 7.875, 14.442], [-5.7, 9.686, 16.076], [-0.13, 4.585, 16.363], [-3.106, 4.07, 15.919], [-2.924, 8.456, 16.859], [-8.463, 11.416, 16.773], [0.024, 7.254, 17.835], [-6.845, 5.182, 17.934], [-9.692, 8.736, 17.575], [-4.078, 4.553, 18.951], [2.874, 6.66, 18.9], [-3.742, 7.388, 20.014], [-10.87, 5.24, 19.95], [-0.694, 3.299, 19.821], [-6.876, 8.524, 18.845], [-0.872, 6.664, 20.695], [-8.017, 4.643, 20.753], [2.199, 2.592, 20.474], [-7.721, 7.453, 22.016], [2.578, 5.329, 21.776], [-4.662, 3.284, 21.882], [-4.882, 6.828, 22.822], [-7.673, 10.884, 22.734], [-1.784, 2.61, 22.629], [1.432, 1.421, 23.958], [-1.315, 5.383, 23.863], [-8.772, 3.399, 24.112], [-8.849, 6.923, 24.932], [1.443, 4.713, 24.94], [-5.912, 2.636, 24.742]]}, "structure_relaxed_in_r2scan": {"lattice_angstrom": [[4.358, 6.152, 0.0], [-13.075, 6.152, 0.0], [-0.964, -0.837, 42.829]], "species": ["Bi", "Bi", "Bi", "Bi", "Bi", "Bi", "Bi", "Bi", "Bi", "Bi", "Bi", "Bi", "Sb", "Sb", "Sb", "Ga", "Sb", "Ga", "Ga", "Ga", "Al", "Al", "Sb", "Al", "Sb", "Sb", "Al", "Sb", "Sb", "Ga", "Sb", "Sb", "Ga", "Sb", "Ga", "Ga", "Sb", "Al", "Sb", "Al", "Sb", "Al", "Sb", "Al", "Ga", "Sb", "Ga", "Sb", "Ga", "Sb", "Ga", "Sb", "Sb", "Al", "Sb", "Al", "Sb", "Al", "Sb", "Al", "Ga", "Sb", "Ga", "Sb", "Ga", "Sb", "Ga", "Sb", "Sb", "Al", "Sb", "Al", "Sb", "Al", "Sb", "Al", "Ga", "Sb", "Ga", "Sb", "Ga", "Sb", "Ga", "Sb", "Sb", "Al", "Sb", "Sb", "Al", "Al", "Al", "Sb", "Ga", "Sb", "Ga", "Ga", "Sb", "Sb", "Sb", "Ga", "Sb", "Sb", "Al", "Al", "Sb", "Al", "Al", "Sb", "Ga", "Ga", "Ga", "Sb", "Sb", "Ga", "Sb", "Sb", "Bi", "Bi", "Bi", "Bi", "Bi", "Bi", "Bi", "Bi", "Bi", "Bi", "Bi", "Bi", "Bi", "Bi", "Bi", "Bi", "Bi", "Bi", "Bi", "Bi", "Bi", "Bi", "Bi", "Bi", "Bi", "Bi", "Bi", "Bi", "Bi"], "cartesian_positions_angstrom": [[-1.467, 2.315, -16.839], [-4.379, 6.23, -16.964], [-7.34, 10.55, -16.726], [-11.696, 7.911, -15.96], [-1.526, 5.596, -16.241], [-4.566, 9.623, -15.921], [-1.167, 8.516, -14.918], [-8.344, 6.168, -14.681], [1.636, 4.623, -14.934], [-2.651, 3.11, -14.129], [-5.478, 5.391, -14.273], [-8.656, 10.039, -13.977], [-10.966, 7.894, -12.175], [-2.18, 7.687, -12.12], [-6.537, 8.143, -12.046], [-8.444, 12.116, -12.088], [-2.071, 1.257, -11.931], [-4.538, 6.437, -11.82], [-8.694, 6.536, -11.892], [-0.043, 6.296, -11.505], [-10.85, 9.141, -9.84], [-2.199, 9.282, -9.896], [-4.35, 4.63, -9.865], [-2.224, 2.993, -9.846], [-8.7, 4.727, -9.883], [-8.735, 10.797, -9.763], [-6.52, 9.332, -9.713], [-0.01, 4.464, -9.674], [-2.193, 7.723, -7.688], [-4.346, 6.14, -7.641], [-10.877, 7.666, -7.618], [-2.205, 1.524, -7.622], [-8.675, 6.156, -7.636], [-6.502, 7.697, -7.615], [4.352, 6.168, -7.61], [-0.04, 6.167, -7.599], [-8.716, 4.62, -5.448], [-6.537, 9.228, -5.448], [-4.358, 4.62, -5.448], [-6.537, 3.076, -5.448], [-8.716, 10.772, -5.448], [2.179, 3.076, -5.448], [0.0, 4.62, -5.448], [-2.179, 3.076, -5.448], [-8.716, 6.152, -3.269], [-6.537, 7.684, -3.269], [-4.358, 6.152, -3.269], [-2.179, 7.684, -3.269], [4.358, 6.152, -3.269], [-10.896, 7.684, -3.269], [0.0, 6.152, -3.269], [-2.179, 1.532, -3.269], [-8.716, 4.62, -1.09], [-6.537, 9.228, -1.09], [-4.358, 4.62, -1.09], [-6.537, 3.076, -1.09], [-8.716, 10.772, -1.09], [2.179, 3.076, -1.09], [0.0, 4.62, -1.09], [-2.179, 3.076, -1.09], [-8.716, 6.152, 1.09], [-6.537, 7.684, 1.09], [-4.358, 6.152, 1.09], [-2.179, 7.684, 1.09], [4.358, 6.152, 1.09], [-10.896, 7.684, 1.09], [0.0, 6.152, 1.09], [-2.179, 1.532, 1.09], [-8.716, 4.62, 3.269], [-6.537, 9.228, 3.269], [-4.358, 4.62, 3.269], [-6.537, 3.076, 3.269], [-8.716, 10.772, 3.269], [2.179, 3.076, 3.269], [0.0, 4.62, 3.269], [-2.179, 3.076, 3.269], [-8.716, 6.152, 5.448], [-6.537, 7.684, 5.448], [-4.358, 6.152, 5.448], [-2.179, 7.684, 5.448], [4.358, 6.152, 5.448], [-10.896, 7.684, 5.448], [0.0, 6.152, 5.448], [-2.179, 1.532, 5.448], [-8.727, 4.615, 7.626], [-6.559, 9.226, 7.628], [-4.353, 4.625, 7.605], [-0.003, 4.62, 7.614], [-10.906, 9.217, 7.642], [-2.177, 9.238, 7.618], [-2.172, 3.07, 7.614], [-8.725, 10.77, 7.638], [-8.757, 6.161, 9.79], [-6.57, 7.696, 9.823], [-4.368, 6.213, 9.728], [0.008, 6.147, 9.786], [-2.17, 7.704, 9.798], [-2.151, 1.484, 9.752], [-10.917, 7.692, 9.847], [-8.694, 12.245, 9.862], [-8.777, 4.6, 11.982], [-4.33, 4.637, 11.828], [-6.574, 9.136, 12.084], [-2.173, 9.32, 11.929], [-0.0, 4.625, 11.951], [-2.176, 3.075, 11.863], [-10.91, 9.188, 12.07], [-8.734, 10.757, 12.104], [-8.897, 6.415, 13.899], [-4.083, 5.963, 14.097], [-0.079, 0.145, 14.222], [-2.143, 7.772, 14.079], [-6.416, 7.436, 14.234], [0.004, 6.185, 14.119], [-2.263, 1.687, 14.102], [-10.985, 7.9, 14.44], [-5.771, 9.608, 16.16], [-0.139, 4.544, 16.323], [-3.134, 3.998, 15.959], [-2.976, 8.465, 16.871], [-8.465, 11.463, 16.801], [0.036, 7.211, 17.84], [-6.853, 5.202, 17.962], [-9.694, 8.747, 17.601], [-4.084, 4.608, 18.97], [2.83, 6.597, 18.985], [-3.723, 7.408, 20.065], [-10.892, 5.274, 19.969], [-0.684, 3.283, 19.777], [-6.888, 8.535, 18.847], [-0.858, 6.645, 20.711], [-8.04, 4.661, 20.762], [2.201, 2.588, 20.462], [-7.712, 7.449, 22.071], [2.534, 5.301, 21.886], [-4.639, 3.27, 21.864], [-4.862, 6.801, 22.838], [-7.688, 10.893, 22.751], [-1.748, 2.597, 22.573], [1.458, 1.402, 24.0], [-1.337, 5.382, 23.891], [-8.753, 3.374, 24.143], [-8.808, 6.905, 24.935], [1.411, 4.731, 25.029], [-5.889, 2.601, 24.737]]}}, {"contact_face": "(11-23)", "contact_strains_percent": [3.3, -6.5], "area_angstrom2": 107.2, "formula": "Al24Bi42Ga28Sb53", "electron_barrier_eV": 0.71, "hole_barrier_eV": 0.14, "interface_energy_J_per_m2": 0.65, "rough_electron_barriers_at_the_semiconductors_upper_and_lower_faces_from_the_field_in_its_middle_eV": [0.83, 0.59], "k_mesh": [4, 2, 1], "largest_force_eV_per_angstrom": 0.06, "relaxation_settled": true, "thickest_mixed_layer_angstrom": 0.2, "contact_atoms": 42, "contact_atoms_over_3.6_angstrom_from_the_semiconductors": 29, "structure_from_the_learned_potential": {"lattice_angstrom": [[-4.358, 6.152, 0.0], [-13.075, -6.152, 0.0], [-6.477, 1.023, 43.761]], "species": ["Bi", "Bi", "Bi", "Bi", "Bi", "Bi", "Bi", "Bi", "Bi", "Bi", "Bi", "Sb", "Bi", "Bi", "Sb", "Ga", "Sb", "Sb", "Ga", "Ga", "Sb", "Ga", "Al", "Sb", "Al", "Sb", "Al", "Sb", "Sb", "Al", "Sb", "Ga", "Sb", "Ga", "Ga", "Sb", "Sb", "Ga", "Sb", "Al", "Sb", "Al", "Sb", "Al", "Sb", "Al", "Ga", "Sb", "Ga", "Sb", "Ga", "Sb", "Ga", "Sb", "Sb", "Al", "Sb", "Al", "Sb", "Al", "Sb", "Al", "Ga", "Sb", "Ga", "Sb", "Ga", "Sb", "Ga", "Sb", "Sb", "Al", "Sb", "Al", "Sb", "Al", "Sb", "Al", "Ga", "Sb", "Ga", "Sb", "Ga", "Sb", "Ga", "Sb", "Sb", "Sb", "Sb", "Al", "Sb", "Al", "Al", "Al", "Ga", "Ga", "Ga", "Sb", "Sb", "Ga", "Sb", "Sb", "Sb", "Sb", "Sb", "Al", "Al", "Sb", "Al", "Al", "Ga", "Ga", "Ga", "Ga", "Sb", "Sb", "Sb", "Sb", "Bi", "Bi", "Bi", "Bi", "Bi", "Bi", "Bi", "Bi", "Bi", "Bi", "Bi", "Bi", "Bi", "Bi", "Bi", "Bi", "Bi", "Bi", "Bi", "Bi", "Bi", "Bi", "Bi", "Bi", "Bi", "Bi", "Bi", "Bi", "Bi"], "cartesian_positions_angstrom": [[-4.301, -0.186, -17.292], [-14.677, -2.335, -17.785], [-11.552, 2.438, -17.861], [-14.486, 0.63, -16.967], [-4.446, 2.857, -16.788], [-7.428, -0.922, -16.752], [-12.902, -5.102, -15.812], [-11.403, -0.848, -15.392], [-7.428, 2.268, -14.851], [-10.542, 2.04, -14.733], [-3.028, -0.87, -14.543], [-4.062, 4.837, -14.092], [-14.187, -2.072, -13.824], [-9.249, -2.366, -13.887], [-6.702, 1.343, -12.126], [-4.299, 0.108, -12.246], [-10.977, 1.206, -11.901], [-10.788, -4.344, -12.0], [-8.828, -0.369, -11.943], [-13.335, -0.144, -11.914], [-2.121, 1.814, -11.994], [-13.012, -5.867, -11.969], [-6.546, 3.091, -9.986], [-4.356, -1.49, -10.002], [-10.848, 3.011, -9.886], [-4.368, 4.696, -9.878], [-10.878, -3.044, -9.707], [-8.649, -1.619, -9.644], [-13.079, -1.522, -9.661], [-15.271, -3.008, -9.71], [-6.508, 1.6, -7.713], [-4.382, -0.039, -7.695], [-10.839, 1.555, -7.638], [-0.045, -0.018, -7.634], [-8.657, 0.037, -7.588], [-2.22, 1.52, -7.611], [-10.927, -4.641, -7.591], [-13.056, 0.063, -7.567], [-13.075, -1.532, -5.448], [-15.254, -3.076, -5.448], [-8.716, -1.532, -5.448], [-10.896, -3.076, -5.448], [-4.358, -1.532, -5.448], [-6.537, -3.076, -5.448], [-4.358, 4.62, -5.448], [-6.537, 3.076, -5.448], [-13.075, -0.0, -3.269], [-2.179, 1.532, -3.269], [-8.716, 0.0, -3.269], [-10.896, -4.62, -3.269], [-4.358, 0.0, -3.269], [-10.896, 1.532, -3.269], [-0.0, 0.0, -3.269], [-6.537, 1.532, -3.269], [-13.075, -1.532, -1.09], [-15.254, -3.076, -1.09], [-8.716, -1.532, -1.09], [-10.896, -3.076, -1.09], [-4.358, -1.532, -1.09], [-6.537, -3.076, -1.09], [-4.358, 4.62, -1.09], [-6.537, 3.076, -1.09], [-13.075, -0.0, 1.09], [-2.179, 1.532, 1.09], [-8.716, 0.0, 1.09], [-10.896, -4.62, 1.09], [-4.358, 0.0, 1.09], [-10.896, 1.532, 1.09], [-0.0, 0.0, 1.09], [-6.537, 1.532, 1.09], [-13.075, -1.532, 3.269], [-15.254, -3.076, 3.269], [-8.716, -1.532, 3.269], [-10.896, -3.076, 3.269], [-4.358, -1.532, 3.269], [-6.537, -3.076, 3.269], [-4.358, 4.62, 3.269], [-6.537, 3.076, 3.269], [-13.075, -0.0, 5.448], [-2.179, 1.532, 5.448], [-8.716, 0.0, 5.448], [-10.896, -4.62, 5.448], [-4.358, 0.0, 5.448], [-10.896, 1.532, 5.448], [-0.0, 0.0, 5.448], [-6.537, 1.532, 5.448], [-8.721, -1.54, 7.611], [-4.366, -1.551, 7.597], [-4.35, 4.622, 7.641], [-10.907, -3.08, 7.624], [-13.091, -1.547, 7.624], [-10.91, 3.058, 7.638], [-6.529, 3.084, 7.621], [-2.186, 3.048, 7.662], [-8.707, 0.024, 9.767], [-4.37, -0.002, 9.758], [-4.364, 6.132, 9.858], [-10.924, 1.513, 9.815], [-6.528, 1.564, 9.803], [-13.111, -0.029, 9.822], [-10.908, -4.606, 9.809], [-2.187, 1.531, 9.874], [-8.672, -1.496, 11.929], [-4.394, -1.599, 11.866], [-4.328, 4.602, 12.053], [-10.923, 2.996, 12.042], [-10.884, -2.942, 11.905], [-13.137, -1.58, 11.991], [-6.525, 3.106, 12.007], [-2.209, 2.946, 12.178], [-13.127, -6.085, 14.196], [-4.473, 0.081, 13.888], [-8.749, 0.173, 13.996], [-13.076, 0.021, 14.111], [-10.929, 1.64, 14.337], [-10.896, -4.601, 13.951], [-6.575, 1.682, 14.241], [-2.278, 1.534, 14.478], [-5.23, -1.703, 16.093], [-8.314, -1.414, 16.247], [-13.599, -0.834, 16.722], [-16.702, -1.189, 16.638], [-4.979, 1.217, 17.142], [-10.095, -3.998, 16.732], [-6.929, 3.807, 18.168], [-12.992, -4.59, 17.91], [-10.164, 0.008, 18.258], [-9.724, 2.917, 19.214], [-2.735, 0.522, 19.245], [-13.09, 1.985, 20.078], [-15.922, -2.073, 19.983], [-5.79, 0.31, 20.005], [-5.658, 3.219, 20.931], [-8.957, -1.223, 20.784], [-11.795, -5.238, 20.675], [-11.739, -1.565, 22.077], [-1.588, 0.405, 22.278], [-8.898, 2.333, 22.186], [-4.66, -0.893, 23.06], [-11.886, 1.388, 22.835], [-14.956, -2.807, 22.897], [-14.956, 0.795, 24.262], [-4.673, 2.895, 24.226], [-7.572, -1.417, 24.228], [-7.803, 1.418, 25.268], [-10.79, -2.36, 24.837], [-4.729, 5.836, 25.14]]}, "structure_relaxed_in_r2scan": {"lattice_angstrom": [[-4.358, 6.152, 0.0], [-13.075, -6.152, 0.0], [-6.571, 0.969, 43.688]], "species": ["Bi", "Bi", "Bi", "Bi", "Bi", "Bi", "Bi", "Bi", "Bi", "Bi", "Bi", "Sb", "Bi", "Bi", "Sb", "Ga", "Sb", "Sb", "Ga", "Ga", "Sb", "Ga", "Al", "Sb", "Al", "Sb", "Al", "Sb", "Sb", "Al", "Sb", "Ga", "Sb", "Ga", "Ga", "Sb", "Sb", "Ga", "Sb", "Al", "Sb", "Al", "Sb", "Al", "Sb", "Al", "Ga", "Sb", "Ga", "Sb", "Ga", "Sb", "Ga", "Sb", "Sb", "Al", "Sb", "Al", "Sb", "Al", "Sb", "Al", "Ga", "Sb", "Ga", "Sb", "Ga", "Sb", "Ga", "Sb", "Sb", "Al", "Sb", "Al", "Sb", "Al", "Sb", "Al", "Ga", "Sb", "Ga", "Sb", "Ga", "Sb", "Ga", "Sb", "Sb", "Sb", "Sb", "Al", "Sb", "Al", "Al", "Al", "Ga", "Ga", "Ga", "Sb", "Sb", "Ga", "Sb", "Sb", "Sb", "Sb", "Sb", "Al", "Al", "Sb", "Al", "Al", "Ga", "Ga", "Ga", "Ga", "Sb", "Sb", "Sb", "Sb", "Bi", "Bi", "Bi", "Bi", "Bi", "Bi", "Bi", "Bi", "Bi", "Bi", "Bi", "Bi", "Bi", "Bi", "Bi", "Bi", "Bi", "Bi", "Bi", "Bi", "Bi", "Bi", "Bi", "Bi", "Bi", "Bi", "Bi", "Bi", "Bi"], "cartesian_positions_angstrom": [[-4.332, -0.182, -17.333], [-14.672, -2.34, -17.752], [-11.55, 2.408, -17.92], [-14.456, 0.578, -16.794], [-4.452, 2.872, -16.811], [-7.359, -0.916, -16.82], [-12.884, -5.124, -15.659], [-11.378, -0.926, -15.323], [-7.448, 2.256, -14.864], [-10.515, 1.972, -14.722], [-3.083, -0.859, -14.581], [-4.107, 4.747, -14.004], [-14.275, -2.134, -13.819], [-9.212, -2.464, -13.866], [-6.74, 1.337, -12.129], [-4.352, 0.081, -12.278], [-10.976, 1.17, -11.919], [-10.791, -4.351, -12.006], [-8.826, -0.411, -11.956], [-13.352, -0.181, -11.947], [-2.147, 1.775, -11.986], [-13.026, -5.901, -11.955], [-6.554, 3.106, -9.986], [-4.364, -1.474, -10.003], [-10.845, 3.012, -9.887], [-4.36, 4.704, -9.848], [-10.886, -3.056, -9.697], [-8.661, -1.625, -9.636], [-13.08, -1.522, -9.668], [-15.27, -3.022, -9.709], [-6.514, 1.597, -7.718], [-4.387, -0.038, -7.692], [-10.849, 1.54, -7.644], [-0.048, -0.021, -7.615], [-8.658, 0.035, -7.583], [-2.221, 1.51, -7.606], [-10.931, -4.654, -7.588], [-13.061, 0.05, -7.568], [-13.075, -1.532, -5.448], [-15.254, -3.076, -5.448], [-8.716, -1.532, -5.448], [-10.896, -3.076, -5.448], [-4.358, -1.532, -5.448], [-6.537, -3.076, -5.448], [-4.358, 4.62, -5.448], [-6.537, 3.076, -5.448], [-13.075, 0.0, -3.269], [-2.179, 1.532, -3.269], [-8.716, 0.0, -3.269], [-10.896, -4.62, -3.269], [-4.358, 0.0, -3.269], [-10.896, 1.532, -3.269], [0.0, 0.0, -3.269], [-6.537, 1.532, -3.269], [-13.075, -1.532, -1.09], [-15.254, -3.076, -1.09], [-8.716, -1.532, -1.09], [-10.896, -3.076, -1.09], [-4.358, -1.532, -1.09], [-6.537, -3.076, -1.09], [-4.358, 4.62, -1.09], [-6.537, 3.076, -1.09], [-13.075, 0.0, 1.09], [-2.179, 1.532, 1.09], [-8.716, 0.0, 1.09], [-10.896, -4.62, 1.09], [-4.358, 0.0, 1.09], [-10.896, 1.532, 1.09], [0.0, 0.0, 1.09], [-6.537, 1.532, 1.09], [-13.075, -1.532, 3.269], [-15.254, -3.076, 3.269], [-8.716, -1.532, 3.269], [-10.896, -3.076, 3.269], [-4.358, -1.532, 3.269], [-6.537, -3.076, 3.269], [-4.358, 4.62, 3.269], [-6.537, 3.076, 3.269], [-13.075, 0.0, 5.448], [-2.179, 1.532, 5.448], [-8.716, 0.0, 5.448], [-10.896, -4.62, 5.448], [-4.358, 0.0, 5.448], [-10.896, 1.532, 5.448], [0.0, 0.0, 5.448], [-6.537, 1.532, 5.448], [-8.715, -1.527, 7.619], [-4.362, -1.546, 7.59], [-4.346, 4.63, 7.64], [-10.898, -3.072, 7.623], [-13.083, -1.536, 7.619], [-10.904, 3.064, 7.639], [-6.524, 3.085, 7.629], [-2.177, 3.058, 7.658], [-8.707, 0.034, 9.776], [-4.364, -0.002, 9.739], [-4.359, 6.146, 9.844], [-10.919, 1.52, 9.822], [-6.524, 1.552, 9.815], [-13.098, -0.014, 9.803], [-10.903, -4.613, 9.803], [-2.188, 1.525, 9.864], [-8.658, -1.479, 11.946], [-4.384, -1.577, 11.855], [-4.32, 4.609, 12.04], [-10.905, 3.001, 12.054], [-10.869, -2.932, 11.88], [-13.117, -1.568, 11.961], [-6.524, 3.123, 11.997], [-2.184, 2.963, 12.146], [-13.152, -6.041, 14.143], [-4.425, 0.081, 13.894], [-8.785, 0.142, 14.057], [-13.054, 0.025, 14.078], [-10.938, 1.663, 14.371], [-10.891, -4.626, 13.916], [-6.575, 1.641, 14.227], [-2.266, 1.601, 14.486], [-5.09, -1.616, 16.094], [-8.227, -1.449, 16.275], [-13.628, -0.75, 16.715], [-16.744, -1.1, 16.658], [-5.034, 1.298, 17.049], [-10.172, -3.935, 16.704], [-6.887, 3.812, 18.263], [-13.035, -4.509, 17.932], [-10.144, -0.026, 18.247], [-9.652, 2.885, 19.218], [-2.806, 0.507, 19.317], [-13.123, 1.864, 20.032], [-15.827, -1.999, 19.829], [-5.826, 0.378, 19.93], [-5.48, 3.258, 20.916], [-8.97, -1.329, 20.771], [-11.76, -5.215, 20.665], [-11.755, -1.549, 22.019], [-1.75, 0.301, 22.298], [-8.87, 2.278, 22.162], [-4.694, -0.914, 22.995], [-11.846, 1.406, 22.784], [-15.062, -2.87, 22.884], [-15.012, 0.74, 24.144], [-4.725, 2.894, 24.384], [-7.694, -1.38, 24.184], [-7.737, 1.439, 25.283], [-10.801, -2.423, 24.784], [-4.724, 5.868, 25.22]]}}, {"contact_face": "(11-23)", "contact_strains_percent": [3.3, -6.5], "area_angstrom2": 107.2, "formula": "Al24Bi42Ga28Sb52", "electron_barrier_eV": 0.5, "hole_barrier_eV": 0.35, "interface_energy_J_per_m2": 0.64, "k_mesh": [4, 2, 1], "largest_force_eV_per_angstrom": 0.059, "relaxation_settled": true, "thickest_mixed_layer_angstrom": 0.0, "contact_atoms": 42, "contact_atoms_over_3.6_angstrom_from_the_semiconductors": 28, "structure_from_the_learned_potential": {"lattice_angstrom": [[4.358, 6.152, 0.0], [-13.075, 6.152, 0.0], [2.25, 0.337, 42.98]], "species": ["Bi", "Bi", "Bi", "Bi", "Bi", "Bi", "Bi", "Bi", "Bi", "Bi", "Bi", "Ga", "Sb", "Sb", "Sb", "Sb", "Ga", "Ga", "Ga", "Sb", "Al", "Al", "Sb", "Sb", "Al", "Al", "Sb", "Ga", "Sb", "Sb", "Ga", "Sb", "Ga", "Sb", "Ga", "Sb", "Al", "Sb", "Al", "Sb", "Al", "Sb", "Al", "Ga", "Sb", "Ga", "Sb", "Ga", "Sb", "Ga", "Sb", "Sb", "Al", "Sb", "Al", "Sb", "Al", "Sb", "Al", "Ga", "Sb", "Ga", "Sb", "Ga", "Sb", "Ga", "Sb", "Sb", "Al", "Sb", "Al", "Sb", "Al", "Sb", "Al", "Ga", "Sb", "Ga", "Sb", "Ga", "Sb", "Ga", "Sb", "Sb", "Al", "Sb", "Sb", "Al", "Al", "Sb", "Al", "Ga", "Sb", "Ga", "Sb", "Ga", "Sb", "Ga", "Sb", "Sb", "Al", "Al", "Sb", "Sb", "Al", "Sb", "Al", "Ga", "Sb", "Ga", "Sb", "Ga", "Ga", "Sb", "Sb", "Bi", "Bi", "Bi", "Bi", "Bi", "Bi", "Bi", "Bi", "Bi", "Bi", "Bi", "Bi", "Bi", "Bi", "Bi", "Bi", "Bi", "Bi", "Bi", "Bi", "Bi", "Bi", "Bi", "Bi", "Bi", "Bi", "Bi", "Bi", "Bi", "Bi", "Bi"], "cartesian_positions_angstrom": [[0.997, 3.506, -17.712], [-1.944, 4.26, -18.147], [-6.763, 5.139, -16.172], [-10.109, 7.311, -15.139], [-4.047, 5.274, -14.78], [-7.301, 8.841, -14.701], [-0.67, 7.569, -14.888], [-2.103, 2.636, -14.463], [-9.548, 10.855, -14.047], [-9.074, 4.639, -14.168], [0.304, 4.732, -14.161], [-8.766, 6.124, -11.809], [-6.618, 7.71, -12.06], [-2.108, 7.776, -12.092], [-10.925, 7.675, -12.129], [-2.179, 1.516, -11.743], [-0.01, 0.002, -11.882], [-0.029, 6.127, -11.79], [-4.347, 6.304, -12.207], [-8.712, 4.53, -9.722], [-2.106, 9.258, -9.873], [-6.559, 9.192, -9.833], [-8.714, 10.741, -9.762], [-4.365, 4.756, -9.95], [-2.21, 3.208, -9.726], [-10.875, 9.204, -9.861], [0.044, 4.588, -9.681], [-8.718, 6.143, -7.61], [-6.539, 7.678, -7.628], [-2.156, 7.722, -7.664], [-8.725, 12.314, -7.613], [-2.188, 1.562, -7.626], [-4.343, 6.165, -7.659], [-10.888, 7.675, -7.656], [0.009, 6.184, -7.576], [-8.716, 4.62, -5.448], [-6.537, 9.228, -5.448], [-4.358, 4.62, -5.448], [-6.537, 3.076, -5.448], [-8.716, 10.772, -5.448], [2.179, 3.076, -5.448], [-0.0, 4.62, -5.448], [-2.179, 3.076, -5.448], [-8.716, 6.152, -3.269], [-6.537, 7.684, -3.269], [-4.358, 6.152, -3.269], [-2.179, 7.684, -3.269], [4.358, 6.152, -3.269], [-10.896, 7.684, -3.269], [-0.0, 6.152, -3.269], [-2.179, 1.532, -3.269], [-8.716, 4.62, -1.09], [-6.537, 9.228, -1.09], [-4.358, 4.62, -1.09], [-6.537, 3.076, -1.09], [-8.716, 10.772, -1.09], [2.179, 3.076, -1.09], [-0.0, 4.62, -1.09], [-2.179, 3.076, -1.09], [-8.716, 6.152, 1.09], [-6.537, 7.684, 1.09], [-4.358, 6.152, 1.09], [-2.179, 7.684, 1.09], [4.358, 6.152, 1.09], [-10.896, 7.684, 1.09], [-0.0, 6.152, 1.09], [-2.179, 1.532, 1.09], [-8.716, 4.62, 3.269], [-6.537, 9.228, 3.269], [-4.358, 4.62, 3.269], [-6.537, 3.076, 3.269], [-8.716, 10.772, 3.269], [2.179, 3.076, 3.269], [-0.0, 4.62, 3.269], [-2.179, 3.076, 3.269], [-8.716, 6.152, 5.448], [-6.537, 7.684, 5.448], [-4.358, 6.152, 5.448], [-2.179, 7.684, 5.448], [4.358, 6.152, 5.448], [-10.896, 7.684, 5.448], [-0.0, 6.152, 5.448], [-2.179, 1.532, 5.448], [-8.699, 10.75, 7.61], [-2.191, 3.087, 7.589], [-8.7, 4.629, 7.623], [-4.37, 4.615, 7.631], [-6.513, 9.231, 7.624], [-10.896, 9.219, 7.641], [-0.01, 4.606, 7.609], [-2.184, 9.213, 7.647], [0.021, -0.008, 9.771], [-2.17, 1.487, 9.702], [-8.69, 6.167, 9.791], [-10.88, 7.698, 9.85], [-4.37, 6.132, 9.826], [-6.506, 7.712, 9.817], [-0.016, 6.147, 9.782], [-2.206, 7.685, 9.856], [-8.71, 10.784, 11.957], [-2.184, 3.021, 11.835], [-6.504, 9.246, 12.015], [-4.347, 4.528, 11.972], [-8.678, 4.652, 11.992], [2.156, 3.124, 12.043], [-0.048, 4.613, 11.951], [-2.192, 9.188, 12.084], [-8.786, 6.721, 13.633], [-2.194, 1.495, 14.004], [-8.733, 12.262, 14.172], [-6.954, 8.371, 14.484], [-3.881, 5.474, 14.409], [-0.026, 6.164, 14.118], [-11.067, 7.795, 14.312], [-2.26, 7.583, 14.265], [-8.873, 10.81, 16.488], [-6.224, 5.808, 15.765], [-2.792, 3.481, 16.074], [-0.01, 4.584, 16.399], [-9.949, 7.746, 17.146], [-6.936, 2.511, 17.034], [-6.127, 10.873, 17.703], [-5.137, 7.302, 18.197], [2.801, 6.807, 18.183], [-12.258, 8.697, 18.877], [-0.887, 6.558, 18.545], [-5.802, 9.489, 21.872], [-9.778, 11.146, 20.642], [-3.433, 4.926, 19.161], [-8.374, 8.374, 20.226], [-11.183, 6.018, 20.417], [-2.358, 2.164, 21.215], [-7.54, 3.748, 20.324], [0.036, 6.068, 22.102], [-3.297, 4.966, 22.303], [-6.263, 6.096, 21.911], [0.172, 2.159, 22.964], [-9.602, 7.873, 23.044], [-1.509, 8.718, 22.65], [-3.865, 7.718, 24.402], [-2.064, 8.332, 26.807], [-5.515, 10.322, 24.92], [3.558, 6.874, 25.408], [1.935, 0.981, 26.798], [-3.828, 2.886, 25.303], [-7.602, 6.181, 24.697]]}, "structure_relaxed_in_r2scan": {"lattice_angstrom": [[4.358, 6.152, 0.0], [-13.075, 6.152, 0.0], [2.246, 0.292, 42.996]], "species": ["Bi", "Bi", "Bi", "Bi", "Bi", "Bi", "Bi", "Bi", "Bi", "Bi", "Bi", "Ga", "Sb", "Sb", "Sb", "Sb", "Ga", "Ga", "Ga", "Sb", "Al", "Al", "Sb", "Sb", "Al", "Al", "Sb", "Ga", "Sb", "Sb", "Ga", "Sb", "Ga", "Sb", "Ga", "Sb", "Al", "Sb", "Al", "Sb", "Al", "Sb", "Al", "Ga", "Sb", "Ga", "Sb", "Ga", "Sb", "Ga", "Sb", "Sb", "Al", "Sb", "Al", "Sb", "Al", "Sb", "Al", "Ga", "Sb", "Ga", "Sb", "Ga", "Sb", "Ga", "Sb", "Sb", "Al", "Sb", "Al", "Sb", "Al", "Sb", "Al", "Ga", "Sb", "Ga", "Sb", "Ga", "Sb", "Ga", "Sb", "Sb", "Al", "Sb", "Sb", "Al", "Al", "Sb", "Al", "Ga", "Sb", "Ga", "Sb", "Ga", "Sb", "Ga", "Sb", "Sb", "Al", "Al", "Sb", "Sb", "Al", "Sb", "Al", "Ga", "Sb", "Ga", "Sb", "Ga", "Ga", "Sb", "Sb", "Bi", "Bi", "Bi", "Bi", "Bi", "Bi", "Bi", "Bi", "Bi", "Bi", "Bi", "Bi", "Bi", "Bi", "Bi", "Bi", "Bi", "Bi", "Bi", "Bi", "Bi", "Bi", "Bi", "Bi", "Bi", "Bi", "Bi", "Bi", "Bi", "Bi", "Bi"], "cartesian_positions_angstrom": [[0.908, 3.464, -17.901], [-2.029, 4.288, -18.318], [-6.926, 5.246, -16.069], [-10.228, 7.394, -14.955], [-4.143, 5.2, -14.764], [-7.37, 8.718, -14.698], [-0.613, 7.834, -14.796], [-1.911, 2.662, -14.548], [-9.523, 10.81, -14.041], [-9.209, 4.656, -14.086], [0.299, 4.884, -14.342], [-8.682, 6.04, -11.771], [-6.616, 7.673, -11.999], [-2.158, 7.767, -12.076], [-10.844, 7.58, -11.997], [-2.152, 1.503, -11.822], [0.015, -0.013, -11.883], [-0.039, 6.14, -11.873], [-4.357, 6.231, -12.201], [-8.684, 4.514, -9.662], [-2.095, 9.236, -9.837], [-6.549, 9.21, -9.799], [-8.71, 10.753, -9.74], [-4.357, 4.731, -9.915], [-2.198, 3.181, -9.767], [-10.886, 9.232, -9.854], [0.029, 4.614, -9.729], [-8.714, 6.15, -7.594], [-6.534, 7.667, -7.625], [-2.149, 7.692, -7.647], [-8.721, 12.32, -7.605], [-2.177, 1.559, -7.634], [-4.342, 6.154, -7.655], [-10.888, 7.683, -7.659], [0.018, 6.17, -7.59], [-8.716, 4.62, -5.448], [-6.537, 9.228, -5.448], [-4.358, 4.62, -5.448], [-6.537, 3.076, -5.448], [-8.716, 10.772, -5.448], [2.179, 3.076, -5.448], [0.0, 4.62, -5.448], [-2.179, 3.076, -5.448], [-8.716, 6.152, -3.269], [-6.537, 7.684, -3.269], [-4.358, 6.152, -3.269], [-2.179, 7.684, -3.269], [4.358, 6.152, -3.269], [-10.896, 7.684, -3.269], [0.0, 6.152, -3.269], [-2.179, 1.532, -3.269], [-8.716, 4.62, -1.09], [-6.537, 9.228, -1.09], [-4.358, 4.62, -1.09], [-6.537, 3.076, -1.09], [-8.716, 10.772, -1.09], [2.179, 3.076, -1.09], [0.0, 4.62, -1.09], [-2.179, 3.076, -1.09], [-8.716, 6.152, 1.09], [-6.537, 7.684, 1.09], [-4.358, 6.152, 1.09], [-2.179, 7.684, 1.09], [4.358, 6.152, 1.09], [-10.896, 7.684, 1.09], [0.0, 6.152, 1.09], [-2.179, 1.532, 1.09], [-8.716, 4.62, 3.269], [-6.537, 9.228, 3.269], [-4.358, 4.62, 3.269], [-6.537, 3.076, 3.269], [-8.716, 10.772, 3.269], [2.179, 3.076, 3.269], [0.0, 4.62, 3.269], [-2.179, 3.076, 3.269], [-8.716, 6.152, 5.448], [-6.537, 7.684, 5.448], [-4.358, 6.152, 5.448], [-2.179, 7.684, 5.448], [4.358, 6.152, 5.448], [-10.896, 7.684, 5.448], [0.0, 6.152, 5.448], [-2.179, 1.532, 5.448], [-8.709, 10.76, 7.61], [-2.195, 3.084, 7.598], [-8.712, 4.63, 7.629], [-4.373, 4.623, 7.633], [-6.527, 9.226, 7.631], [-10.899, 9.225, 7.636], [-0.013, 4.617, 7.615], [-2.19, 9.216, 7.648], [0.007, -0.007, 9.769], [-2.184, 1.486, 9.714], [-8.7, 6.178, 9.794], [-10.897, 7.692, 9.828], [-4.371, 6.136, 9.823], [-6.512, 7.706, 9.831], [-0.029, 6.149, 9.785], [-2.209, 7.689, 9.859], [-8.72, 10.794, 11.946], [-2.21, 3.016, 11.86], [-6.507, 9.272, 12.004], [-4.37, 4.55, 11.969], [-8.692, 4.694, 12.021], [2.168, 3.096, 12.018], [-0.046, 4.588, 11.929], [-2.205, 9.205, 12.082], [-8.898, 6.798, 13.647], [-2.201, 1.446, 13.999], [-8.704, 12.27, 14.172], [-7.024, 8.431, 14.471], [-3.928, 5.469, 14.422], [-0.027, 6.134, 14.089], [-11.142, 7.901, 14.355], [-2.271, 7.543, 14.243], [-8.879, 10.719, 16.431], [-6.219, 5.951, 15.838], [-2.869, 3.446, 16.04], [-0.059, 4.498, 16.371], [-9.907, 7.621, 17.348], [-6.768, 2.564, 16.95], [-6.178, 10.788, 17.775], [-4.992, 7.502, 18.15], [2.809, 6.661, 18.225], [-12.308, 8.651, 18.886], [-0.883, 6.52, 18.506], [-5.666, 9.641, 21.849], [-9.903, 11.044, 20.728], [-3.462, 4.956, 19.148], [-8.366, 8.449, 20.049], [-11.394, 5.953, 20.433], [-2.459, 2.234, 21.132], [-7.348, 3.757, 20.44], [-0.093, 6.091, 21.979], [-3.227, 5.038, 22.231], [-6.127, 6.213, 21.876], [0.06, 2.085, 22.896], [-9.614, 7.756, 22.842], [-1.404, 8.754, 22.812], [-3.765, 7.695, 24.488], [-2.02, 8.284, 26.95], [-5.296, 10.355, 24.807], [3.511, 6.789, 25.405], [1.939, 0.863, 26.771], [-3.796, 2.916, 25.491], [-7.5, 6.339, 24.636]]}}], "notes_on_the_results": {"notes": ["in cell 3 the thin contact has sheared, changed its structure or lost its order, as most atoms in its middle have left its crystal's sites, and the interface energy includes what that gained"]}, "run_times": ["structure search with the learned potential PET-MAD, 3 runs (145 to 147 atoms): 674 to 793 s each on 16 vCPUs (AMD EPYC).", "r²SCAN relaxation of a contact's cell in our DFT code, 3 runs (145 to 147 atoms): 129 to 211 s each on 32 vCPUs (AMD EPYC).", "r²SCAN single point of a contact's cell in our DFT code, 3 runs (145 to 147 atoms): 64 to 78 s each on 32 vCPUs (AMD EPYC).", "r²SCAN single point of the bulk semiconductor in our DFT code (4 atoms): 7 s on 16 vCPUs (Intel Xeon).", "r²SCAN single points of the bulk references in our DFT code, 4 runs (2 to 4 atoms): 5 to 8 s each on 8 vCPUs (AMD EPYC, Intel Xeon).", "r²SCAN single points of the bulk references in our DFT code (1 atoms): 5 s on 16 vCPUs (AMD EPYC)."]}